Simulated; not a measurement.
{"formula": "CaZnOS", "space_group": "Cmc2_1", "property": "Bader charges", "method": {"name": "r²SCAN, with Bader's analysis of the density", "program": "our DFT code", "known_error": "In our tests on over 100 crystals, our DFT code's and VASP's mean charges of an element differed by 0.01 e in the median, and by about 0.3 e at most, in perchlorates, where our DFT code's match a calculation with all the electrons."}, "notes": ["A Bader charge is not an oxidation state: in a salt it's usually smaller, and in an alloy it also counts how the atoms share the space.", "Our own script averages the atoms' charges, and gives any maximum of the density on a bond between two like atoms of a non-metal or metalloid to those atoms.", "The remaining notes are on the crystal's structure and ground state.", "The gap in r²SCAN is typically 20 to 30% too narrow, by our tests."], "values": {"mean_charges_e": {"Ca": 1.55, "Zn": 1.11, "O": -1.37, "S": -1.3}, "mean_basin_volumes_Å3": {"Ca": 12.9, "Zn": 12.2, "O": 15.8, "S": 29.5}}, "structure": {"cell": {"a": 3.75, "b": 13.137, "c": 5.711}, "sites": [["Ca", "4a", 0, 0.1581, 0], ["Zn", "4a", 0, 0.4357, 0.0911], ["O", "4a", 0, 0.4348, 0.4376], ["S", "4a", 0, 0.1671, 0.495]], "relaxed_in": "r²SCAN", "starting_structure": "a calculated one from the Open Quantum Materials Database"}, "ground_state": {"method": "r²SCAN", "program": "our DFT code", "energy_above_hull_meV_per_atom": 24, "magnetic_order": "none"}, "notes_on_the_results": {"notes": ["The remaining notes are on the crystal's structure and ground state.", "Another structure of this formula, one from the Materials Project in space group P6_3mc, lies 19 meV per atom below the crystal."]}, "run_times": {"this_property": ["Our DFT code, r²SCAN single point with Bader charges (8 atoms, 320 k-points): 21 s on 4 vCPUs (AMD EPYC)."]}}